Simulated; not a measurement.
{"formula": "CaFe4B4", "space_group": "P4_2/n", "property": "electric field gradients and quadrupole couplings", "method": {"name": "r²SCAN", "program": "dft", "known_error": "In our tests on 74 crystals, none a known magnet or with a U, 83 quadrupole couplings lay typically 10% from the measured ones, but small ones can be far off, and in four salts with nearly degenerate d orbitals Fe's Mössbauer splittings were mostly 1.6 to 3 times too large."}, "notes": ["The gradients are for atoms at rest. Vzz is the tensor's principal value of largest size. A coupling is the size of eQVzz/h, for the isotope's tabulated quadrupole moment Q (Stone, IAEA, INDC(NDS)-0833, 2021).", "The gradients are those of the magnetic state, whose order, uneven filling of the orbitals or slight distortion can give a site a gradient or an asymmetry that the structure's symmetry forbids. Where it makes a site's atoms differ, the largest is given. An NQR line leaves out the hyperfine field of that order, which would split it.", "The remaining notes are on the crystal's structure and ground state.", "r²SCAN puts the magnetic metals Cr, Fe and Co too low in energy beside many of their compounds, so one that has been made can seem unstable, most of all where that element is among its competing phases.", "r²SCAN can give a metal moments that are too large, or that the real one lacks, and can choose the wrong order."], "caution": "Some of these results are doubtful; see the notes after them.", "values": {"sites": {"Ca": {"Vzz_1e21_V_per_m2": 5.25, "asymmetry": 0.0, "isotope": "43Ca", "quadrupole_coupling_size_MHz": 5.18, "highest_NQR_line_MHz": 1.11}, "Fe": {"Vzz_1e21_V_per_m2": -6.64, "asymmetry": 0.69}, "B": {"Vzz_1e21_V_per_m2": 1.31, "asymmetry": 0.25, "Vzz_axis": "at right angles to c", "isotope": "11B", "quadrupole_coupling_size_MHz": 1.29, "highest_NQR_line_MHz": 0.652}}}, "structure": {"origin_choice": 2, "cell": {"a": 7.016, "c": 3.868}, "sites": [["Ca", "2a", 0.25, 0.25, 0.25], ["Fe", "8g", 0.1182, 0.6304, 0.1316], ["B", "8g", 0.0567, 0.9211, 0.1367]], "relaxed_in": "r²SCAN", "starting_structure": "a calculated one from the Alexandria database"}, "ground_state": {"method": "r²SCAN", "program": "dft", "energy_above_hull_meV_per_atom": 37, "magnetic_order": "antiferromagnetic"}, "notes_on_the_results": {"notes": ["By Löwdin's projections, B's p orbital along the axis of Vzz holds 0.84 electrons, and the two across it 0.97 each on average. These counts move charge from anions to cations, so they compare only between sites with like neighbours, and to about 0.03 electron. In our tests an imbalance of under 0.2 electron followed the gradient poorly.", "At Ca and Fe, a coarser mesh of k-points may change the gradient by up to a quarter, or by 0.04 × 10²¹ V/m² where it is small."]}, "run_times": {"this_property": ["r²SCAN single point with electric field gradients, 2 runs (36 atoms, spin-polarised): 41 s (180 k-points) and 53 s (256 k-points) on 16 vCPUs (AMD EPYC).", "r²SCAN single point (36 atoms, 256 k-points, spin-polarised): 74 s on 16 vCPUs (AMD EPYC).", "Together these used 45 vCPU-minutes."]}}